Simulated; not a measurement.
{"series": "on amorphous SiO₂ with 4.1 OH per nm²: first AlL₃ binds at O–H and loses L as HL; then the grafted group loses L as HL to another O–H; and in this step the grafted group loses L as HL to another O–H", "what_changes": "the ligand L", "about": "These values are gathered from the members' own records, and the series may have further members that aren't given here. A pair of members is compared in the methods that have both. The methods disagree on it if two put it in opposite orders, each by more than any stated margin, and it's otherwise too close to tell if one is within that margin. Signs are counted likewise. A percentage is null where the mean size is within the margin. Agreement between methods doesn't show that they're right.", "quantities": [{"quantity": "the barrier from the lowest earlier minimum on the surface to the saddle, in eV", "methods_and_checks": ["Plane-wave PAW DFT on slabs in the DFT code, with no zero-point terms. A learned potential proposed the structures, r²SCAN+rVV10 converged them, and any other method is a single point on those. This sort of step missed our check against measurements. Against 4 measured apparent activation energies, of silanes with silica's OH and of water with Al–CH₃, with zero-point terms added, r²SCAN+rVV10 was off by 0.27 eV on average (31% of their mean size), and too low in 2. On the same structures the error was 0.26 eV (30%) in HSE06-D3(BJ), 0.28 eV (33%) in rev-vdW-DF2, 0.48 eV (56%) in RPBE. Of 5 differences over 0.3 eV between those cases, r²SCAN+rVV10 had the right sign in 3, and was off by 0.45 eV (55%) on average. One reference was measured in supercritical CO₂, and one is our slope through two measured rates. No barrier of a metal precursor, or on a nitride, was checked. As a rough test of energies, one molecule's ligand exchanges in r²SCAN+rVV10 released this share of a whole cycle's measured heat, which includes the film's condensation: 72% for Al₂O₃. RPBE has no dispersion term, so can put a state that dispersion binds, as it does a large adsorbed molecule, far too high. The methods' agreement is therefore also counted without it. A value “on a cluster” is a hybrid's on the slab, corrected to the named method on a cluster that is cut from it, and so isn't independent of that hybrid's."], "members": [{"member": "Cl", "note": "Its first exchange was kept to paired silanols, and so may be at another site than that exchange's own record has. It lies at whichever site of one amorphous patch its own search chose, so a difference from another member can be that of their sites.", "r²SCAN+rVV10": 1.04, "CCSD(T) on a cluster": 1.06, "HSE06-D3(BJ)": 1.05, "rev-vdW-DF2": 0.95, "RPBE": 0.98, "ωB97M-V": 1.06}, {"member": "Et", "note": "Its own record lists a doubt. Its step draws two distant sites together, and its energies may be far lower at a closer pair. Its first exchange was kept to paired silanols, and so may be at another site than that exchange's own record has. It lies at whichever site of one amorphous patch its own search chose, so a difference from another member can be that of their sites.", "r²SCAN+rVV10": 1.29, "CCSD(T) on a cluster": 1.6, "HSE06-D3(BJ)": 1.44, "rev-vdW-DF2": 1.38, "RPBE": 1.29, "ωB97M-V": 1.56}, {"member": "Me", "note": "Its own record lists a doubt. Its first exchange was kept to paired silanols, and so may be at another site than that exchange's own record has. It lies at whichever site of one amorphous patch its own search chose, so a difference from another member can be that of their sites.", "r²SCAN+rVV10": 0.98, "CCSD(T) on a cluster": 1.19, "HSE06-D3(BJ)": 1.05, "rev-vdW-DF2": 0.98, "RPBE": 1.07, "ωB97M-V": 1.16}], "agreement": {"margin": 0.03, "all methods but CCSD(T) on a cluster and RPBE": {"on_each_member's_sign": {"agree": 3, "disagree": 0}, "on_each_pair's_order": {"agree": 2, "disagree": 1}}, "all methods": {"on_each_member's_sign": {"agree": 3, "disagree": 0}, "on_each_pair's_order": {"agree": 2, "disagree": 1}}, "HSE06-D3(BJ) against r²SCAN+rVV10": {"on_each_member's_sign": {"agree": 3, "disagree": 0}, "on_each_pair's_order": {"agree": 2, "disagree": 0, "too_close_to_tell": 1}, "mean_difference": 0.0767, "mean_absolute_difference_as_percent_of_the_mean_size": 6.9, "mean_absolute_difference_in_changes_between_members_as_percent_of_their_mean_size": 45.2}, "rev-vdW-DF2 against r²SCAN+rVV10": {"on_each_member's_sign": {"agree": 3, "disagree": 0}, "on_each_pair's_order": {"agree": 2, "disagree": 0, "too_close_to_tell": 1}, "mean_difference": 0.0, "mean_absolute_difference_as_percent_of_the_mean_size": 5.4, "mean_absolute_difference_in_changes_between_members_as_percent_of_their_mean_size": 58.1}, "ωB97M-V against r²SCAN+rVV10": {"on_each_member's_sign": {"agree": 3, "disagree": 0}, "on_each_pair's_order": {"agree": 2, "disagree": 1}, "mean_difference": 0.157, "mean_absolute_difference_as_percent_of_the_mean_size": 14.2, "mean_absolute_difference_in_changes_between_members_as_percent_of_their_mean_size": 80.6}, "CCSD(T) on a cluster against r²SCAN+rVV10": {"on_each_member's_sign": {"agree": 3, "disagree": 0}, "on_each_pair's_order": {"agree": 2, "disagree": 1}, "mean_difference": 0.18, "mean_absolute_difference_as_percent_of_the_mean_size": 16.3, "mean_absolute_difference_in_changes_between_members_as_percent_of_their_mean_size": 93.5}, "RPBE against r²SCAN+rVV10": {"on_each_member's_sign": {"agree": 3, "disagree": 0}, "on_each_pair's_order": {"agree": 2, "disagree": 1}, "mean_difference": 0.01, "mean_absolute_difference_as_percent_of_the_mean_size": 4.5, "mean_absolute_difference_in_changes_between_members_as_percent_of_their_mean_size": 48.4}}}, {"quantity": "the largest rise on the whole way from the reactants to the products, any desorption included, in eV", "methods_and_checks": ["Plane-wave PAW DFT on slabs in the DFT code, with no zero-point terms. A learned potential proposed the structures, r²SCAN+rVV10 converged them, and any other method is a single point on those. This sort of step missed our check against measurements. Against 4 measured apparent activation energies, of silanes with silica's OH and of water with Al–CH₃, with zero-point terms added, r²SCAN+rVV10 was off by 0.27 eV on average (31% of their mean size), and too low in 2. On the same structures the error was 0.26 eV (30%) in HSE06-D3(BJ), 0.28 eV (33%) in rev-vdW-DF2, 0.48 eV (56%) in RPBE. Of 5 differences over 0.3 eV between those cases, r²SCAN+rVV10 had the right sign in 3, and was off by 0.45 eV (55%) on average. One reference was measured in supercritical CO₂, and one is our slope through two measured rates. No barrier of a metal precursor, or on a nitride, was checked. As a rough test of energies, one molecule's ligand exchanges in r²SCAN+rVV10 released this share of a whole cycle's measured heat, which includes the film's condensation: 72% for Al₂O₃. RPBE has no dispersion term, so can put a state that dispersion binds, as it does a large adsorbed molecule, far too high. The methods' agreement is therefore also counted without it. A value “on a cluster” is a hybrid's on the slab, corrected to the named method on a cluster that is cut from it, and so isn't independent of that hybrid's."], "members": [{"member": "Cl", "note": "Its first exchange was kept to paired silanols, and so may be at another site than that exchange's own record has. It lies at whichever site of one amorphous patch its own search chose, so a difference from another member can be that of their sites.", "r²SCAN+rVV10": 1.5, "CCSD(T) on a cluster": 1.43, "HSE06-D3(BJ)": 1.47, "rev-vdW-DF2": 1.36, "RPBE": 1.18, "ωB97M-V": 1.44}, {"member": "Et", "note": "Its own record lists a doubt. Its step draws two distant sites together, and its energies may be far lower at a closer pair. Its first exchange was kept to paired silanols, and so may be at another site than that exchange's own record has. It lies at whichever site of one amorphous patch its own search chose, so a difference from another member can be that of their sites.", "r²SCAN+rVV10": 1.29, "CCSD(T) on a cluster": 1.6, "HSE06-D3(BJ)": 1.44, "rev-vdW-DF2": 1.38, "RPBE": 1.29, "ωB97M-V": 1.56}, {"member": "Me", "note": "Its own record lists a doubt. Its first exchange was kept to paired silanols, and so may be at another site than that exchange's own record has. It lies at whichever site of one amorphous patch its own search chose, so a difference from another member can be that of their sites.", "r²SCAN+rVV10": 0.98, "CCSD(T) on a cluster": 1.19, "HSE06-D3(BJ)": 1.05, "rev-vdW-DF2": 0.98, "RPBE": 1.07, "ωB97M-V": 1.16}], "agreement": {"margin": 0.03, "all methods but CCSD(T) on a cluster and RPBE": {"on_each_member's_sign": {"agree": 3, "disagree": 0}, "on_each_pair's_order": {"agree": 2, "disagree": 1}}, "all methods": {"on_each_member's_sign": {"agree": 3, "disagree": 0}, "on_each_pair's_order": {"agree": 2, "disagree": 1}}, "HSE06-D3(BJ) against r²SCAN+rVV10": {"on_each_member's_sign": {"agree": 3, "disagree": 0}, "on_each_pair's_order": {"agree": 2, "disagree": 0, "too_close_to_tell": 1}, "mean_difference": 0.0633, "mean_absolute_difference_as_percent_of_the_mean_size": 6.6, "mean_absolute_difference_in_changes_between_members_as_percent_of_their_mean_size": 34.6}, "rev-vdW-DF2 against r²SCAN+rVV10": {"on_each_member's_sign": {"agree": 3, "disagree": 0}, "on_each_pair's_order": {"agree": 2, "disagree": 0, "too_close_to_tell": 1}, "mean_difference": -0.0167, "mean_absolute_difference_as_percent_of_the_mean_size": 6.1, "mean_absolute_difference_in_changes_between_members_as_percent_of_their_mean_size": 44.2}, "ωB97M-V against r²SCAN+rVV10": {"on_each_member's_sign": {"agree": 3, "disagree": 0}, "on_each_pair's_order": {"agree": 2, "disagree": 1}, "mean_difference": 0.13, "mean_absolute_difference_as_percent_of_the_mean_size": 13.5, "mean_absolute_difference_in_changes_between_members_as_percent_of_their_mean_size": 63.5}, "CCSD(T) on a cluster against r²SCAN+rVV10": {"on_each_member's_sign": {"agree": 3, "disagree": 0}, "on_each_pair's_order": {"agree": 2, "disagree": 1}, "mean_difference": 0.15, "mean_absolute_difference_as_percent_of_the_mean_size": 15.6, "mean_absolute_difference_in_changes_between_members_as_percent_of_their_mean_size": 73.1}, "RPBE against r²SCAN+rVV10": {"on_each_member's_sign": {"agree": 3, "disagree": 0}, "on_each_pair's_order": {"agree": 2, "disagree": 1}, "mean_difference": -0.0767, "mean_absolute_difference_as_percent_of_the_mean_size": 10.9, "mean_absolute_difference_in_changes_between_members_as_percent_of_their_mean_size": 78.8}}}, {"quantity": "the reaction energy, in eV", "methods_and_checks": ["Plane-wave PAW DFT on slabs in the DFT code, with no zero-point terms. A learned potential proposed the structures, r²SCAN+rVV10 converged them, and any other method is a single point on those. This sort of step missed our check against measurements. Against 4 measured apparent activation energies, of silanes with silica's OH and of water with Al–CH₃, with zero-point terms added, r²SCAN+rVV10 was off by 0.27 eV on average (31% of their mean size), and too low in 2. On the same structures the error was 0.26 eV (30%) in HSE06-D3(BJ), 0.28 eV (33%) in rev-vdW-DF2, 0.48 eV (56%) in RPBE. Of 5 differences over 0.3 eV between those cases, r²SCAN+rVV10 had the right sign in 3, and was off by 0.45 eV (55%) on average. One reference was measured in supercritical CO₂, and one is our slope through two measured rates. No barrier of a metal precursor, or on a nitride, was checked. As a rough test of energies, one molecule's ligand exchanges in r²SCAN+rVV10 released this share of a whole cycle's measured heat, which includes the film's condensation: 72% for Al₂O₃. RPBE has no dispersion term, so can put a state that dispersion binds, as it does a large adsorbed molecule, far too high. The methods' agreement is therefore also counted without it. A value “on a cluster” is a hybrid's on the slab, corrected to the named method on a cluster that is cut from it, and so isn't independent of that hybrid's."], "members": [{"member": "Cl", "note": "Its first exchange was kept to paired silanols, and so may be at another site than that exchange's own record has. It lies at whichever site of one amorphous patch its own search chose, so a difference from another member can be that of their sites.", "r²SCAN+rVV10": 1.41, "HSE06-D3(BJ)": 1.39, "rev-vdW-DF2": 1.27, "RPBE": 1.09, "ωB97M-V": 1.36}, {"member": "Et", "note": "Its own record lists a doubt. Its step draws two distant sites together, and its energies may be far lower at a closer pair. Its first exchange was kept to paired silanols, and so may be at another site than that exchange's own record has. It lies at whichever site of one amorphous patch its own search chose, so a difference from another member can be that of their sites.", "r²SCAN+rVV10": 0.03, "HSE06-D3(BJ)": 0.18, "rev-vdW-DF2": 0.04, "RPBE": -0.2, "ωB97M-V": 0.09}, {"member": "Me", "note": "Its own record lists a doubt. Its first exchange was kept to paired silanols, and so may be at another site than that exchange's own record has. It lies at whichever site of one amorphous patch its own search chose, so a difference from another member can be that of their sites.", "r²SCAN+rVV10": 0.08, "CCSD(T) on a cluster": 0.03, "HSE06-D3(BJ)": 0.12, "rev-vdW-DF2": 0.04, "RPBE": -0.13, "ωB97M-V": 0.08}], "agreement": {"margin": 0.03, "all methods but RPBE and CCSD(T) on a cluster": {"on_each_member's_sign": {"agree": 2, "disagree": 0, "too_close_to_tell": 1}, "on_each_pair's_order": {"agree": 2, "disagree": 1}}, "all methods": {"on_each_member's_sign": {"agree": 1, "disagree": 2}, "on_each_pair's_order": {"agree": 2, "disagree": 1}}, "HSE06-D3(BJ) against r²SCAN+rVV10": {"on_each_member's_sign": {"agree": 2, "disagree": 0, "too_close_to_tell": 1}, "on_each_pair's_order": {"agree": 2, "disagree": 1}, "mean_difference": 0.0567, "mean_absolute_difference_as_percent_of_the_mean_size": 13.8, "mean_absolute_difference_in_changes_between_members_as_percent_of_their_mean_size": 12.3}, "rev-vdW-DF2 against r²SCAN+rVV10": {"on_each_member's_sign": {"agree": 2, "disagree": 0, "too_close_to_tell": 1}, "on_each_pair's_order": {"agree": 2, "disagree": 0, "too_close_to_tell": 1}, "mean_difference": -0.0567, "mean_absolute_difference_as_percent_of_the_mean_size": 12.5, "mean_absolute_difference_in_changes_between_members_as_percent_of_their_mean_size": 10.9}, "ωB97M-V against r²SCAN+rVV10": {"on_each_member's_sign": {"agree": 2, "disagree": 0, "too_close_to_tell": 1}, "on_each_pair's_order": {"agree": 2, "disagree": 0, "too_close_to_tell": 1}, "mean_difference": 0.00333, "mean_absolute_difference_as_percent_of_the_mean_size": 7.2, "mean_absolute_difference_in_changes_between_members_as_percent_of_their_mean_size": 8.0}, "RPBE against r²SCAN+rVV10": {"on_each_member's_sign": {"agree": 1, "disagree": 1, "too_close_to_tell": 1}, "on_each_pair's_order": {"agree": 3, "disagree": 0}, "mean_difference": -0.253, "mean_absolute_difference_as_percent_of_the_mean_size": 50.0, "mean_absolute_difference_in_changes_between_members_as_percent_of_their_mean_size": 8.0}}}]}